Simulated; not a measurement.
{"formula": "RbFe2Te3", "space_group": "Cmcm", "property": "band gap and magnetic moments under pressure", "method": {"name": "r²SCAN+rVV10, from cells of slightly less and more volume with the shape and atoms relaxed, at 0 K", "program": "dft", "known_error": "In our tests of r²SCAN on nine mostly stiff crystals without moments, the gap's dE/d ln V was on average 1.0 eV from the measured one and its dE/dP 7 meV per GPa, though a soft crystal's error per GPa can be many times that, and those tests say nothing of a magnet's slopes."}, "notes": ["The slopes leave out spin–orbit coupling, which can change them.", "The remaining notes are on the crystal's structure and ground state.", "r²SCAN's large moments can open a gap in a chalcogenide or pnictide of Fe, Co or Ni that is really a metal, as FeSe is, though a real gap may also be over twice as wide.", "r²SCAN+rVV10 can choose the wrong magnetic order, or give one to a crystal that really has none."], "structure": {"cell": {"a": 9.967, "b": 12.558, "c": 6.022}, "sites": [["Rb", "4c", 0, 0.1577, 0.25], ["Fe", "8e", 0.3636, 0, 0], ["Te", "4c", 0, 0.6305, 0.25], ["Te", "8g", 0.2223, 0.881, 0.25]], "relaxed_in": "r²SCAN+rVV10", "starting_structure": "a calculated one from the Materials Project"}, "values": {"gap_slope_with_pressure_meV_per_GPa": -73.5, "gap_slope_with_log_volume_eV": 1.43, "least_direct_gap_slope_with_log_volume_eV": 1.22, "log_moment_slope_with_log_volume": 0.22, "hydrostatic_bulk_modulus_GPa": 19.4}, "ground_state": {"method": "r²SCAN+rVV10", "program": "dft", "energy_above_hull_meV_per_atom": 0, "band_gap_eV": 0.78, "band_gap_with_spin_orbit_eV": 0.75, "magnetic_order": "antiferromagnetic"}, "notes_on_the_results": {"notes": ["With 2% less and more volume (steps of 0.02 in ln V), and the shape and atoms relaxed, in the same magnetic order, the pressure changes by +0.41 and −0.36 GPa, which is a bulk modulus of 19.4 GPa. Each 1% of volume changes a by 0.33%, b by 0.45% and c by 0.23%.", "The r²SCAN+rVV10 gap changes by −29 meV when squeezed and by +28 meV when stretched, so dE/d ln V is 1.43 eV and dE/dP is −73.5 meV per GPa.", "The least direct gap changes by −25 meV when squeezed and by +24 meV when stretched, so its dE/d ln V is 1.22 eV and its dE/dP is −62.8 meV per GPa.", "The integral of the spin density's size, which is 1.18 μB per atom, changes by −0.46% when squeezed and by +0.43% when stretched, so d ln m/d ln V is 0.22."]}, "run_times": {"this_property": ["r²SCAN+rVV10 relaxation in a fixed cell, 9 runs (24 atoms, 48 k-points, spin-polarised): from 40 s (2 steps) to 87 s (4 steps) on 16 vCPUs (AMD EPYC), summing to 9.4 min.", "r²SCAN+rVV10 single point with band energies, 3 runs (24 atoms, 48 k-points, bands at 31 k-points, spin-polarised): 53 to 54 s each on 16 vCPUs (AMD EPYC), summing to 2.7 min.", "Together these used 3.2 vCPU-hours."]}}